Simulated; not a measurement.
{"formula": "K2InSn2Cl7", "space_group": "Imm2", "property": "electric field gradients and quadrupole couplings", "method": {"name": "r²SCAN+rVV10", "program": "dft", "known_error": "In our tests on 74 crystals, 83 quadrupole couplings of various elements lay typically 10% from the measured ones, and within 25% four times in five, though small ones can be far off."}, "notes": ["The gradients are for atoms at rest. Vzz is the tensor's principal value of largest size. A coupling is the size of eQVzz/h, for the isotope's tabulated quadrupole moment Q (Stone, IAEA, INDC(NDS)-0833, 2021). A site's number counts its element's sites in the structure's order.", "Spin–orbit coupling is left out, which can move the gradients at and beside In and Sn. In our tests it moved some heavy elements' by next to nothing, and Bi's in Bi₂Se₃ by over half.", "The remaining notes are on the crystal's structure and ground state.", "The gap of a halide in r²SCAN+rVV10 is typically 25 to 35% too narrow, by our tests.", "With spin–orbit coupling a gap in r²SCAN+rVV10 is usually too narrow, so it needn't be nearer the real one than the gap without."], "caution": "The crystal's structure or ground state is in some doubt; see the notes after the results.", "values": {"sites": {"K": {"Vzz_1e21_V_per_m2": 1.59, "asymmetry": 0.46, "isotope": "39K", "quadrupole_coupling_size_MHz": 2.33, "highest_NQR_line_MHz": 1.2}, "In": {"Vzz_1e21_V_per_m2": -1.14, "asymmetry": 0.64, "isotope": "115In", "quadrupole_coupling_size_MHz": 21.3, "highest_NQR_line_MHz": 3.43}, "Sn": {"Vzz_1e21_V_per_m2": -13.9, "asymmetry": 0.06}, "Cl1": {"Vzz_1e21_V_per_m2": 9.73, "asymmetry": 0.21, "Vzz_axis": "along b", "isotope": "35Cl", "quadrupole_coupling_size_MHz": 19.2, "highest_NQR_line_MHz": 9.68}, "Cl2": {"Vzz_1e21_V_per_m2": 9.26, "asymmetry": 0.56, "Vzz_axis": "along a (towards a neighbouring Sn)", "isotope": "35Cl", "quadrupole_coupling_size_MHz": 18.3, "highest_NQR_line_MHz": 9.61}, "Cl3": {"Vzz_1e21_V_per_m2": 3.57, "asymmetry": 0.05, "Vzz_axis": "towards a neighbouring Sn", "isotope": "35Cl", "quadrupole_coupling_size_MHz": 7.05, "highest_NQR_line_MHz": 3.53}, "Cl4": {"Vzz_1e21_V_per_m2": 12.9, "asymmetry": 0.05, "Vzz_axis": "towards a neighbouring Sn", "isotope": "35Cl", "quadrupole_coupling_size_MHz": 25.4, "highest_NQR_line_MHz": 12.7}}}, "structure": {"cell": {"a": 5.576, "b": 23.839, "c": 6.042}, "sites": [["K", "4d", 0, 0.2817, 0], ["In", "2a", 0, 0, 0.4253], ["Sn", "4d", 0, 0.3891, 0.5659], ["Cl", "2b", 0, 0.5, 0.6634], ["Cl", "4d", 0, 0.1006, 0.0919], ["Cl", "4d", 0, 0.2673, 0.4937], ["Cl", "4d", 0, 0.4064, 0.1593]], "relaxed_in": "r²SCAN+rVV10", "starting_structure": "a calculated one from the Alexandria database"}, "ground_state": {"method": "r²SCAN+rVV10", "program": "dft", "energy_above_hull_meV_per_atom": 119, "magnetic_order": "none"}, "notes_on_the_results": {"notes": ["By Löwdin's projections, Cl1's p orbital along the axis of Vzz holds 1.67 electrons, and the two across it 1.87 each on average; Cl2's p orbital along the axis of Vzz holds 1.69 electrons, and the two across it 1.90 each on average; Cl4's p orbital along the axis of Vzz holds 1.65 electrons, and the two across it 1.92 each on average. These counts move charge from anions to cations, so they compare only between sites with like neighbours, and to about 0.03 electron. In our tests such counts followed large changes of a gradient, but not always those of about 10%.", "The remaining notes are on the crystal's structure and ground state.", "The crystal's relaxation moved far from the starting structure."]}, "run_times": {"this_property": ["r²SCAN+rVV10 single point with electric field gradients (12 atoms, 100 k-points): 55 s on 4 vCPUs (Intel Xeon).", "r²SCAN+rVV10 single point (12 atoms, 100 k-points): 75 s on 4 vCPUs (Intel Xeon).", "Together these used 8.7 vCPU-minutes."]}}